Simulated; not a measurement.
{"formula": "TiP2Se6", "space_group": "R3", "property": "spin–orbit splittings at the band edges", "method": {"name": "r²SCAN with spin–orbit coupling", "program": "dft", "known_error": "In our tests on 11 semiconductors with no atom heavier than tellurium, r²SCAN's split-off energies were typically 5% under the measured ones (in Carrier and Wei, arXiv:cond-mat/0403409), while its gaps are usually too narrow, and its spin splittings have had only one test against measurement (Sakano et al., arXiv:1205.3005)."}, "notes": ["The bands, and so the gap, were made self-consistent with spin–orbit coupling, with no atom moved.", "Coordinates of k are in the reciprocal axes of the conventional cell.", "The remaining notes are on the crystal's structure and ground state.", "The gap in r²SCAN+rVV10 is typically 20 to 30% too narrow, by our tests."], "structure": {"cell": {"a": 6.348, "c": 19.896}, "sites": [["Ti", "3a", 0, 0, 0], ["P", "3a", 0, 0, 0.2775], ["P", "3a", 0, 0, 0.3873], ["Se", "9b", 0.0178, 0.3722, 0.7506], ["Se", "9b", 0.0202, 0.6453, 0.5817]], "relaxed_in": "r²SCAN+rVV10", "starting_structure": "a calculated one from the Alexandria database"}, "values": {"r²SCAN_gap_without_the_coupling_eV": 1.32, "r²SCAN_gap_with_the_coupling_eV": 1.29, "valence_top_at": "near k = (0.61, −0.31, 1)", "conduction_bottom_at": "near k = (0.44, 0, 0.03)", "valence_spin_splitting_meV": 55, "conduction_spin_splitting_meV": 12}, "ground_state": {"method": "r²SCAN+rVV10", "program": "dft", "energy_above_hull_meV_per_atom": 0, "magnetic_order": "none"}, "notes_on_the_results": {"notes": ["Without the coupling, neither edge is a threefold level that lies clear of the other bands, so no split-off energy is given.", "Spins at the valence edge: the band's two branches lie 55 meV apart. The edge is a valley away from the k-points at which time reversal makes them meet, so it has no linear coefficient. Of such points the band comes nearest to the edge at the zone-boundary point k = (0, 0.5, 1), 123 meV lower, near which its branches part by 2αk, with α of 0.22 eV Å roughly along [3 1 0], 0.10 along [1 3 0], and next to nothing at right angles to both.", "Spins at the conduction edge: the band's two branches lie 12 meV apart. The edge lies 0.162 Å⁻¹ from the zone-boundary point k = (0.5, 0, 0.5), where time reversal makes them meet, and 18 meV lower than the band there. That is more than the splitting, so the edge has been moved by something else, and no linear coefficient describes it. Close to that point the band's branches part by 2αk, with α of 0.11 eV Å roughly along [1 3 0], 0.06 roughly along [2 0 1], and next to nothing at right angles to both, which doesn't count as the edge's."]}, "run_times": {"this_property": ["r²SCAN single point, 2 runs (9 atoms): 8 s (50 k-points) and 14 s (196 k-points) on 4 vCPUs (AMD EPYC).", "r²SCAN single point with band energies, 3 runs (9 atoms, 50 k-points): from 12 s (bands at 30 k-points) to 18 s (bands at 65 k-points) on 4 vCPUs (AMD EPYC), summing to 46 s.", "r²SCAN+SOC single point with band energies (9 atoms, 50 k-points, with a search for the band edges over many further k-points): 40 s on 16 vCPUs (AMD EPYC).", "Together these used 15 vCPU-minutes."]}}